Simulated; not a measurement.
{"fragment": "Co(cyclo[CCHCHCHCH])", "formula": "CoC5H4", "covered_by": "Co(Cp)*, 3 in the cell, or 2.0 a nm²", "abbreviations": {"Cp": "cyclopentadienyl, C5H5"}, "face": "CoSi₂(111)", "about": "Part of a network of reactions for the thermal atomic layer deposition of CoSi2 on itself. The slab was cut from the crystal at rev-vdW-DF2's lattice (a = 5.349 Å), and is 10.7 Å thick, with its lowest 50% of atoms held and Si outermost. In rev-vdW-DF2 it had the lowest surface energy of 18 endings of 9 low-index faces that aren't polar, each in its smallest cell, at chemical potentials midway between those of the film's equilibria with its two neighbouring solids. In rev-vdW-DF2's tests of this slab with Cl, CO and an adatom, a finer k-mesh than the energies' moved an energy of adsorption by up to 0.02 eV (1.6%), a wider cell (where the site was the same) by 0.01 eV (1.2%), and more held layers by 0.09 eV (7.5%), where the percentages are of those energies' mean size.", "method": "Plane-wave PAW DFT in our DFT code. rev-vdW-DF2 made the structures and vibrations, from starts that learned potentials proposed, and r²SCAN+rVV10, optB88-vdW and RPBE are single points on those structures. optB88-vdW is close kin to rev-vdW-DF2, so their agreement shows little. RPBE has no dispersion, so it binds large fragments too weakly, to the slab and to each other. A star marks what is adsorbed. Energies are electronic, with no zero-point energy unless they say so. PET-MAD ran with D3 dispersion. The slab is Co48Si96, with its lowest 72 atoms held, in a cell of 1.49 nm² by 27.5 Å, with a dipole correction. Its k-mesh is 2×2 shifted for structures and 3×3 shifted for energies, which are extrapolated from a Gaussian smearing of 0.2 eV. Each energy had a search for lower electronic states. rev-vdW-DF2's also tested for a magnet, and the other methods have spin only where it found one. In a bond or a structure the slab's atoms are marked (s) and the layer's (l), and z is from the slab's highest atom under the layer alone. Atoms count as bonded within 1.22 times the sum of their covalent radii plus 0.1 Å, and hollows of different stacking aren't told apart. Wavenumbers are with the slab held still, so by the reduced mass the stretch of a bond to one of its atoms is too low, by up to about half where that atom is much the lighter. The layer is held still too, so the stretch of a heavy atom's bond to one of its light atoms can be several times too low. The layer's copies are spectators, and whatever the equation names is added to them. Every structure has that same count, which stay whole on the slab but are arranged anew, and its energy is taken against the layer alone, as its own search arranged it, which needn't be the lowest way. What is added can squeeze the spectators into the rest of a small cell, which can cost more than on a wide face at this coverage. Only a metal atom that is added, bare or in a complex, may bond to spectators, and not if one of its ligands is their like. Any other bond to one counts as another species, and so as another step. Whether such a layer would form, or last at a process's temperature, isn't tested here.", "the_layer_alone_in_rev-vdW-DF2": {"copies_by_their_bonds": {"Co to 3 Co and 4 Si": 3}}, "known_errors": ["Against 9 binding energies of H, O and small molecules on Ru, Rh and Ir, derived from measurements, the mean absolute error was 0.33 eV (29% of the mean size) in rev-vdW-DF2, 0.49 (43%) in r²SCAN+rVV10, 0.33 (29%) in optB88-vdW and 0.29 (25%) in RPBE. In rev-vdW-DF2, all of them were too strong. RPBE's error is mostly that of NH₃ and two alkanes, which it binds too weakly or not at all. In rev-vdW-DF2, 7 differences between them of over 0.2 eV (0.61 on average) were 25% off, and 100% had the right sign. So rev-vdW-DF2 missed our pass mark (0.2 eV and 25%, with differences under 50% off and 85% right in sign). Trends between faces are barely tested. No measured case had a halogen, a precursor or a large ligand, or was on Mo or a compound.", "In all 26 whole reactions that were checked against tabulated enthalpies (of metal halides, carbonyls and RuO₄), all four methods put the way from the gaseous precursor to the film too far uphill, by a mean 1.6 to 1.9 eV a molecule (47% to 57% of the mean size). Their spread doesn't show this error, and how it's shared among the steps is unknown.", "That check is of clean faces. Among spectators only two values were checked, water's binding among O on Ru and CO's barrier to burning among O on Rh (with 0.44 of a layer, against the measured 0.5), and the mean absolute error was 0.18 eV (20% of the mean size) in rev-vdW-DF2, 0.33 (37%) in r²SCAN+rVV10, 0.18 (21%) in optB88-vdW and 0.27 (30%) in RPBE. These are too few for a pass.", "A lower arrangement may exist. A fragment that is no step's reactant has seldom had such a start.", "Of 161 random states and tops on covered faces, a search twice as long from another seed found one lower by over 0.1 eV for 29 (18%), by 1.12 eV at most, and only a higher one for 25. It found one for 1 of the 2 that had none.", "In 14 random cases with no spin in the narrower cells, VASP's r²SCAN+rVV10 gave the saddles' heights over their two ends within 0.008 eV of this program's on average (1.0% of their mean size), and 0.04 eV at worst."], "search": "The learned potential PET-MAD relaxed 56 starts, and then 32 changes to the lowest. Some were set aside, as it bonded to a spectator (1 start); a spectator broke up (1 start). Another learned potential relaxed the lowest again. DFT relaxed 2 of the proposed structures.", "reaction": "Co(solid) + 5 CH4(g) → Co(cyclo[CCHCHCHCH])* + 8 H2(g)", "its_energy_eV": {"covered": {"rev-vdW-DF2": 5.19, "r²SCAN+rVV10": 6.02, "optB88-vdW": 5.2, "RPBE": 6.76, "range": "1.57 eV, 27% of their mean size (0.83 eV without RPBE)", "signs": "agree"}, "clean": {"rev-vdW-DF2": 4.91, "r²SCAN+rVV10": 5.61, "optB88-vdW": 5.02, "RPBE": 6.2}}, "rise_from_the_clean_face_eV": {"rev-vdW-DF2": 0.28, "r²SCAN+rVV10": 0.4, "optB88-vdW": 0.18, "RPBE": 0.56, "range": "0.38 eV, 107% of their mean size (0.22 eV without RPBE)", "signs": "agree"}, "in_rev-vdW-DF2": {"bonded": "Co to 3 Co and 4 Si; C to 1 Si", "bonded_on_the_clean_face": "Co to 3 Co and 4 Si; C to 1 Si", "bonds_to_the_slab_Å": {"Co1–Si(s)": [2.42, 2.42, 2.52, 2.56], "Co1–Co(s)": [2.67, 2.68, 2.68], "C2–Si(s)": [1.93]}, "own_bonds_Å": {"Co1–C2": 2.02, "Co1–C3": 2.07, "C2–C3": 1.45, "Co1–C5": 2.14, "C3–C5": 1.43, "Co1–C7": 2.14, "C5–C7": 1.42, "Co1–C9": 2.07, "C2–C9": 1.45, "C7–C9": 1.43}, "bader_charge_e": -0.71, "bader_charges_e": {"Co1": 0.22, "C2": -0.7, "C3": -0.11, "C5": -0.1, "C7": -0.1, "C9": -0.11}, "work_function_eV": {"the_layer_alone": 3.47, "with_it": 3.47}, "to_the_nearest_spectators_Å": ["H10–H(l) 2.55", "H4–H(l) 2.55", "C2–H(l) 2.70"], "structure_Å": "Co1 0.00 0.00 1.02; C2 -0.88 -1.53 2.00; C3 0.51 -1.42 2.43; H4 1.27 -2.18 2.26; C5 0.74 -0.14 3.02; H6 1.68 0.22 3.43; C7 -0.50 0.56 3.02; H8 -0.66 1.56 3.43; C9 -1.49 -0.28 2.43; H10 -2.52 -0.01 2.26; Si(s) -0.01 -0.02 -1.51; Co(s) -2.12 -0.07 -0.63; Co(s) 1.00 -1.87 -0.63; Co(s) 1.06 1.83 -0.63; Si(s) 2.21 -0.01 0.02; Si(s) -1.21 -2.10 0.19; Si(s) -1.11 1.91 0.02; H(l) -4.67 1.28 2.79; H(l) 1.17 -4.67 2.80; H(l) -2.34 -3.66 2.80"}, "notes": ["Some of the clean face's values are from a cell of another width."], "run_times": ["a search for a fragment's layers with the learned potential PET-MAD (232 atoms): 5,628 s on 16 vCPUs (AMD EPYC).", "anneals by molecular dynamics, and relaxations with a learned potential, and not DFT (177 atoms): 134 s on one shared H100.", "relaxations with a learned potential, and not DFT, 2 runs (177 to 187 atoms): 2 s each on one shared H100.", "rev-vdW-DF2 relaxation of a slab in our DFT code, 6 runs (177 to 187 atoms): 290 to 599 s each on 16 vCPUs (AMD EPYC).", "rev-vdW-DF2 single point on a slab in our DFT code, with a search for lower electronic states, 4 runs (177 to 187 atoms): 52 to 2,895 s each on 16 vCPUs (AMD EPYC, Intel Xeon).", "a search for a fragment's poses with the learned potential PET-MAD (154 atoms): 1,776 s on 16 vCPUs (Intel Xeon).", "a search for a fragment's poses among spectators with the learned potential PET-MAD (187 atoms): 1,950 s on 16 vCPUs (Intel Xeon).", "r²SCAN+rVV10 single point on a slab in our DFT code, with a search for lower electronic states, 2 runs (177 to 187 atoms): 416 to 832 s each on 16 vCPUs (AMD EPYC, Intel Xeon).", "optB88-vdW single point on a slab in our DFT code, with a search for lower electronic states, 2 runs (177 to 187 atoms): 111 to 166 s each on 16 vCPUs (AMD EPYC).", "RPBE single point on a slab in our DFT code, with a search for lower electronic states, 2 runs (177 to 187 atoms): 72 to 204 s each on 16 vCPUs (AMD EPYC, Intel Xeon).", "rev-vdW-DF2 force constants of an adsorbate by finite differences in our DFT code, 2 runs (187 atoms): 867 to 1,844 s each on 16 vCPUs (AMD EPYC, Intel Xeon)."]}